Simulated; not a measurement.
{"formula": "KCaTbBr6", "space_group": "P-31c", "property": "band gap", "method": {"name": "HSE06, without phonons or spin–orbit coupling", "program": "our DFT code"}, "notes": ["HSE06's band edges were sought on its k-mesh, at points where the ground state's bands lie at or near their edges, and where its own levels pointed to a narrower gap. So a place that symmetry doesn't fix is usually taken from those bands, and is only rough.", "Real 4f levels can lie within the gap, and absorb light below it.", "Coordinates of k are in the reciprocal axes of the conventional cell.", "The remaining notes are on the crystal's structure and ground state.", "Tb is calculated as trivalent, with its 4f electrons held in the core, so their moment and levels are left out. Its PAW file is pslibrary's, regenerated with an added f projector that was set by agreement with VASP."], "values": {"band_gap_eV": 5.69, "gap_type": "indirect", "valence_top_at": "near k = (0.2, 0, 0)", "conduction_bottom_at": "M", "least_direct_gap_eV": 5.74, "least_direct_gap_at": "M"}, "structure": {"cell": {"a": 7.353, "c": 13.61}, "sites": [["K", "2b", 0, 0, 0], ["Ca", "2c", "1/3", "2/3", 0.25], ["Tb", "2d", "2/3", "1/3", 0.25], ["Br", "12i", 0.0078, 0.3714, 0.6309]], "relaxed_in": "r²SCAN+rVV10", "starting_structure": "a calculated one from the Alexandria database"}, "ground_state": {"method": "r²SCAN+rVV10", "program": "our DFT code", "energy_above_hull_meV_per_atom": 16, "band_gap_eV": 4.94, "magnetic_order_without_4f_moments": "none"}, "notes_on_the_results": {"notes": ["At their nearest, the two edges' k-points lie 0.30 Å⁻¹ apart."], "on_the_method": {"known_error": "In our tests on ten ionic halides to which it gave 4 to 6 eV, HSE06 was 1.1 to 2.6 eV narrower than the measured band gap."}}, "run_times": {"this_property": ["Our DFT code, HSE06 single point with band energies (18 atoms, 12 k-points, bands at 4 k-points): 2.7 min on 16 vCPUs (Intel Xeon)."]}}